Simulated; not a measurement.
{"material": "amorphous SiO₂/largely crystalline HfO₂ with an oxide layer of 50% Na and 50% Ti", "family": "dipole layers between amorphous silica and largely crystalline hafnia", "design": {"dopant": "Ti", "codopant": "Na", "share": 50}, "added_cations_1e14_per_cm2": {"Na": 3.63, "Ti": 3.63}, "method": "Learned potentials made this structure. NEP89 quenched the two films, and PET-MAD relaxed them, and then, with every mass set to 25 u, melted the middle of the stack at 5000 K, held it at 3200 K for 4.5 ps, cooled it to 1400 K in 9 ps and then to 100 K, and relaxed it. r²SCAN at 500 eV (PAW, Γ point, dipole correction) then relaxed it for up to 12 steps, towards 0.12 eV/Å. Atoms tagged 0 stayed where the potentials put them, and those tagged 2 moved as one body. The undoped stacks' and crystalline oxides' values were calculated beforehand in the DFT code, with the same PAW files. A threshold shift is the vacuum step of a blank, which is the same stack with a layer of HfO₂, less this stack's.", "check_against_measurements": "This method missed its check: for six elements, differences between mean shifts were 0.32 V off, where 0.25 was allowed and predicting no change gives 0.44. That supports a large change's direction, and not its size. The other quantities are unchecked. No measured shift was compared for Na. Measured with Ti alone, in other stacks: about +0.25 V for 1 nm of its oxide (Maeng et al., Applied Physics Letters 96, 082905, 2010).", "limits": "There is no silicon channel, gate metal or fixed charge, and the layer was put at the interface by hand. The potentials have no explicit long-range electrostatics. PET-MAD's energies favour large dipoles more than r²SCAN's do, so it probably exaggerates differences between layers. The slab's free faces can set its gap. The melt's height is fixed by an assumed volume for each oxide, which the added thickness mostly repeats.", "note": "This is one small glass. Its step scatters from glass to glass by 0.6 to 1.2 V, depending on the layer, so only the mean of many is a prediction. A state's shares are as the DFT code divides it among the atoms, and another division would give other shares.", "zero_of_the_shifts": "The blank only adds HfO₂ to HfO₂, which should shift nothing, yet its vacuum step lies 0.26 ± 0.05 V from that of the stack with no layer, for an unknown cause. So the zero of these shifts is unsure by about that much, and those from the blank were mostly more negative than the measured ones.", "threshold_shift_of_all_cells_V": {"mean": -0.97, "standard_error": 0.075, "cells": 127, "mean_from_the_stack_with_no_layer": -0.704}, "r2SCAN": {"vacuum_step_hafnia_less_silica_eV": -0.253, "slab_gap_eV": 3.666, "highest_filled_state_shares": {"Si": 0.0, "O": 0.96, "Hf": 0.04, "Na": 0.0, "Ti": 0.0}, "lowest_empty_state_shares": {"Si": 0.01, "O": 0.21, "Hf": 0.03, "Na": 0.0, "Ti": 0.75}, "threshold_shift_V": -2.051, "largest_force_left_eV_per_angstrom": 0.118, "dopants": {"Na": {"effective_coordination_number": 4.06, "oxygen_bond_angstrom": 2.401, "share_of_its_oxygens_on_Si": 0.79, "share_of_its_oxygens_on_Hf": 0.26}, "Ti": {"effective_coordination_number": 3.94, "oxygen_bond_angstrom": 1.83, "share_of_its_oxygens_on_Si": 0.35, "share_of_its_oxygens_on_Hf": 0.71}}, "Si_O_Si_bridges": 42, "oxygens_on_one_Si": 12, "O_O_bonds": 0}, "structure_from_the_learned_potentials": {"cell_angstrom": [10.5, 10.5, 29.0], "elements": "Si O Si Si Si O O Si O O Si O O O O O Si O Si O O O O Si O Si Si O O O O Si O O O Si Si Si O O O Si Si Si Si O Si O O O O O O Si O O Si O O O O O O O O O Si O O Si O O Hf Hf O O O O Hf O Hf O O O O O O O Hf O O O O Hf Hf O O O Hf Hf O O Hf Hf O O O Hf O O O O O O O Hf Hf O Hf O O O O O O O O Hf O Hf O Hf Hf O O Hf O Hf O Hf O Hf Hf O Na Ti O Na Na O O O O Ti O Na Ti O O O Ti O", "tags": "000101000001100001110101011000110100001110110110101011000011010011101011212221211122111211212222122122212211221122212211112211121211211221221111111111111111111111", "positions_angstrom": [[4.517, 4.554, 6.415], [3.075, 4.313, 7.108], [4.161, 9.939, 6.432], [6.354, 6.878, 11.159], [8.043, 7.101, 6.498], [3.99, 0.676, 10.517], [4.951, 3.144, 5.758], [3.866, 0.668, 8.913], [1.1, 3.578, 8.775], [8.564, 9.489, 8.864], [5.426, 1.963, 6.775], [0.304, 2.494, 12.77], [8.537, 8.57, 13.888], [9.339, 2.092, 8.503], [1.422, 2.11, 6.668], [8.844, 5.83, 5.901], [1.598, 0.598, 7.248], [6.019, 8.615, 14.318], [3.529, 0.67, 12.08], [7.349, 7.938, 10.521], [9.036, 8.365, 6.56], [5.685, 3.878, 12.755], [6.899, 2.22, 7.341], [7.452, 8.772, 15.101], [2.257, 0.732, 8.727], [7.148, 4.527, 13.031], [8.164, 9.402, 10.46], [7.51, 6.721, 7.995], [4.508, 1.939, 8.129], [8.569, 0.456, 6.606], [0.447, 8.389, 16.892], [9.808, 8.998, 12.976], [5.689, 4.797, 7.522], [3.018, 7.558, 16.623], [2.621, 10.382, 6.213], [6.006, 6.187, 8.294], [9.541, 4.578, 6.617], [8.461, 1.982, 7.122], [7.256, 5.797, 12.004], [5.703, 6.041, 9.892], [10.096, 0.056, 13.387], [9.264, 9.726, 7.396], [4.977, 2.69, 13.681], [3.5, 6.817, 15.244], [1.624, 3.633, 7.222], [5.173, 7.483, 12.063], [0.82, 1.137, 13.531], [5.227, 0.574, 5.96], [8.238, 3.357, 12.676], [0.638, 4.596, 6.357], [4.548, 3.33, 15.074], [5.017, 7.252, 7.573], [9.491, 8.891, 11.364], [4.814, 8.523, 13.28], [9.304, 4.631, 8.25], [4.519, 5.859, 5.424], [5.155, 7.275, 5.947], [0.322, 10.137, 7.441], [7.336, 4.891, 14.593], [4.371, 9.96, 12.721], [6.736, 7.377, 5.563], [2.084, 5.96, 15.043], [4.384, 8.617, 5.526], [4.37, 9.854, 8.072], [0.546, 8.005, 13.211], [9.764, 3.681, 10.663], [9.803, 3.638, 12.283], [8.979, 3.137, 6.1], [3.524, 7.946, 14.079], [10.008, 3.449, 9.135], [1.982, 0.497, 12.548], [2.171, 5.818, 12.282], [3.714, 2.941, 22.056], [2.077, 4.476, 19.504], [8.957, 1.53, 21.571], [3.716, 1.569, 23.53], [1.967, 4.059, 21.754], [3.742, 0.445, 19.446], [0.215, 2.945, 22.051], [7.472, 3.091, 19.846], [5.491, 9.712, 19.524], [9.344, 2.5, 18.025], [5.463, 1.531, 21.57], [3.712, 6.829, 23.501], [3.68, 8.428, 19.94], [0.17, 4.076, 19.946], [9.224, 6.848, 18.489], [1.969, 9.316, 21.742], [5.543, 4.439, 19.534], [5.378, 8.429, 17.987], [7.215, 4.39, 23.574], [10.016, 6.109, 15.174], [3.711, 4.387, 23.576], [0.218, 8.199, 22.022], [5.463, 5.537, 23.14], [8.963, 4.056, 21.759], [10.361, 4.691, 17.271], [3.72, 9.625, 23.56], [8.967, 0.275, 23.148], [0.87, 6.47, 16.681], [5.462, 4.057, 21.764], [0.217, 4.389, 23.569], [7.217, 8.196, 22.026], [3.652, 1.893, 18.064], [0.214, 6.829, 23.494], [5.46, 6.784, 21.548], [3.623, 3.064, 19.927], [8.906, 4.517, 18.97], [5.472, 9.314, 21.745], [1.967, 6.789, 21.544], [1.867, 6.183, 18.439], [6.986, 2.662, 16.178], [7.212, 1.571, 23.532], [0.219, 9.627, 23.56], [0.216, 1.57, 23.521], [8.608, 1.217, 19.388], [3.719, 8.197, 22.024], [7.212, 6.829, 23.503], [5.858, 4.452, 16.241], [3.86, 5.533, 19.821], [0.116, 1.124, 19.925], [6.706, 0.62, 19.045], [8.959, 6.786, 21.545], [7.221, 9.626, 23.565], [7.237, 5.554, 19.628], [2.147, 3.394, 17.722], [0.601, 8.824, 19.781], [1.966, 5.537, 23.133], [7.495, 10.315, 15.614], [7.212, 2.943, 22.057], [1.754, 0.891, 17.823], [7.101, 7.148, 18.218], [8.964, 5.537, 23.135], [4.811, 5.957, 15.323], [7.065, 8.363, 19.884], [5.47, 0.275, 23.149], [1.97, 1.533, 21.569], [0.5, 2.499, 16.838], [8.967, 9.314, 21.743], [1.97, 0.275, 23.146], [4.641, 0.826, 16.695], [1.684, 0.081, 19.803], [3.801, 7.11, 18.498], [5.428, 5.889, 17.902], [7.889, 1.022, 12.974], [0.988, 6.215, 13.398], [5.943, 1.433, 13.978], [3.828, 4.667, 11.46], [9.379, 6.501, 10.788], [7.76, 4.976, 17.175], [8.998, 10.029, 18.308], [3.844, 2.174, 12.641], [1.2, 1.352, 15.092], [6.242, 1.138, 15.819], [7.436, 0.117, 11.069], [2.22, 9.882, 16.054], [9.942, 8.558, 18.399], [9.838, 3.199, 15.299], [7.607, 7.767, 16.336], [5.102, 3.406, 17.866], [9.022, 4.712, 15.726], [10.086, 5.151, 12.7]]}, "structure_after_r2SCAN": {"cell_angstrom": [10.5, 10.5, 29.0], "elements": "Si O Si Si Si O O Si O O Si O O O O O Si O Si O O O O Si O Si Si O O O O Si O O O Si Si Si O O O Si Si Si Si O Si O O O O O O Si O O Si O O O O O O O O O Si O O Si O O Hf Hf O O O O Hf O Hf O O O O O O O Hf O O O O Hf Hf O O O Hf Hf O O Hf Hf O O O Hf O O O O O O O Hf Hf O Hf O O O O O O O O Hf O Hf O Hf Hf O O Hf O Hf O Hf O Hf Hf O Na Ti O Na Na O O O O Ti O Na Ti O O O Ti O", "tags": "000101000001100001110101011000110100001110110110101011000011010011101011212221211122111211212222122122212211221122212211112211121211211221221111111111111111111111", "positions_angstrom": [[4.517, 4.554, 6.415], [3.075, 4.313, 7.108], [4.161, 9.939, 6.432], [6.517, 6.864, 11.137], [8.043, 7.101, 6.498], [4.063, 0.742, 10.492], [4.951, 3.144, 5.758], [3.866, 0.668, 8.913], [1.1, 3.578, 8.775], [8.564, 9.489, 8.864], [5.426, 1.963, 6.775], [0.498, 2.471, 12.667], [8.775, 8.552, 13.763], [9.339, 2.092, 8.503], [1.422, 2.11, 6.668], [8.844, 5.83, 5.901], [1.598, 0.598, 7.248], [6.269, 8.702, 14.258], [3.732, 0.722, 12.08], [7.525, 7.909, 10.513], [9.036, 8.365, 6.56], [5.885, 3.915, 12.752], [6.899, 2.22, 7.341], [7.727, 8.856, 14.987], [2.257, 0.732, 8.727], [7.352, 4.552, 13.008], [8.266, 9.404, 10.472], [7.51, 6.721, 7.995], [4.508, 1.939, 8.129], [8.569, 0.456, 6.606], [0.796, 8.547, 16.794], [10.043, 9.017, 12.872], [5.689, 4.797, 7.522], [3.321, 7.632, 16.531], [2.621, 10.382, 6.213], [6.006, 6.187, 8.294], [9.541, 4.578, 6.617], [8.461, 1.982, 7.122], [7.455, 5.773, 11.923], [5.775, 6.052, 9.898], [10.326, 0.053, 13.348], [9.264, 9.726, 7.396], [5.169, 2.745, 13.692], [3.775, 6.888, 15.148], [1.624, 3.633, 7.222], [5.381, 7.516, 12.051], [1.026, 1.157, 13.492], [5.227, 0.574, 5.96], [8.436, 3.362, 12.719], [0.638, 4.596, 6.357], [4.763, 3.422, 15.072], [5.017, 7.252, 7.573], [9.67, 8.96, 11.272], [5.061, 8.602, 13.228], [9.304, 4.631, 8.25], [4.519, 5.859, 5.424], [5.155, 7.275, 5.947], [0.322, 10.137, 7.441], [7.596, 5.018, 14.528], [4.635, 10.029, 12.645], [6.736, 7.377, 5.563], [2.362, 6.033, 14.958], [4.384, 8.617, 5.526], [4.37, 9.854, 8.072], [0.784, 8.006, 13.008], [9.81, 3.693, 10.662], [9.983, 3.639, 12.28], [8.979, 3.137, 6.1], [3.757, 8.048, 14.014], [10.008, 3.449, 9.135], [2.205, 0.499, 12.556], [2.427, 5.803, 12.197], [4.033, 3.096, 21.95], [2.393, 4.633, 19.424], [9.277, 1.685, 21.464], [4.036, 1.723, 23.424], [2.286, 4.214, 21.647], [4.061, 0.606, 19.348], [0.535, 3.099, 21.945], [7.794, 3.237, 19.746], [5.8, 9.866, 19.422], [9.658, 2.652, 17.922], [5.782, 1.685, 21.464], [4.031, 6.983, 23.395], [3.98, 8.585, 19.829], [0.485, 4.223, 19.834], [9.546, 7.008, 18.351], [2.288, 9.47, 21.636], [5.874, 4.582, 19.448], [5.684, 8.564, 17.894], [7.534, 4.544, 23.468], [10.321, 6.288, 15.09], [4.03, 4.541, 23.47], [0.537, 8.353, 21.916], [5.782, 5.692, 23.033], [9.282, 4.21, 21.653], [10.655, 4.844, 17.172], [4.04, 9.779, 23.454], [9.287, 0.429, 23.041], [1.176, 6.622, 16.615], [5.782, 4.211, 21.658], [0.536, 4.544, 23.462], [7.537, 8.35, 21.92], [3.962, 2.056, 17.972], [0.533, 6.983, 23.388], [5.779, 6.938, 21.442], [3.932, 3.216, 19.823], [9.221, 4.665, 18.864], [5.791, 9.468, 21.638], [2.286, 6.943, 21.437], [2.16, 6.338, 18.376], [7.27, 2.768, 16.048], [7.531, 1.725, 23.425], [0.538, 9.781, 23.454], [0.536, 1.724, 23.415], [8.924, 1.372, 19.287], [4.038, 8.351, 21.917], [7.531, 6.984, 23.396], [6.154, 4.573, 16.172], [4.185, 5.687, 19.724], [0.436, 1.278, 19.814], [7.03, 0.751, 18.909], [9.278, 6.94, 21.438], [7.54, 9.78, 23.459], [7.559, 5.713, 19.519], [2.459, 3.569, 17.623], [0.915, 8.986, 19.672], [2.285, 5.692, 23.026], [7.834, 10.416, 15.426], [7.531, 3.097, 21.951], [2.065, 1.063, 17.732], [7.407, 7.301, 18.13], [9.284, 5.691, 23.028], [5.094, 6.042, 15.191], [7.388, 8.531, 19.773], [5.789, 0.429, 23.042], [2.29, 1.687, 21.462], [0.81, 2.653, 16.76], [9.286, 9.468, 21.636], [2.289, 0.429, 23.04], [4.946, 0.927, 16.638], [2.005, 0.239, 19.72], [4.111, 7.24, 18.415], [5.742, 6.02, 17.789], [8.084, 1.013, 13.0], [1.262, 6.236, 13.32], [6.129, 1.485, 13.959], [4.022, 4.539, 11.382], [9.572, 6.557, 10.883], [8.066, 5.077, 17.076], [9.327, 10.205, 18.176], [4.031, 2.232, 12.638], [1.423, 1.43, 15.03], [6.551, 1.214, 15.78], [7.523, 0.087, 11.128], [2.56, 10.016, 16.016], [10.26, 8.729, 18.288], [10.172, 3.377, 15.191], [7.895, 7.878, 16.236], [5.453, 3.519, 17.801], [9.335, 4.877, 15.627], [10.34, 5.142, 12.677]]}, "run_times": ["melt and quench of 2 cells with the learned potential PET-MAD, 64 runs (162 atoms): 1,758 to 5,861 s each on 4 vCPUs (AMD EPYC, Intel Xeon).", "r²SCAN relaxation, 127 runs (162 atoms): 90 to 885 s each on 16 vCPUs (AMD EPYC, Intel Xeon).", "HSE06 single point, 4 runs (162 atoms): 445 to 780 s each on 16 vCPUs (AMD EPYC, Intel Xeon)."]}